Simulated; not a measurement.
{"formula": "Li6BiP", "space_group": "R-3m", "property": "spin–orbit splittings at the band edges", "method": {"name": "r²SCAN with spin–orbit coupling", "program": "dft", "known_error": "In our tests on 11 semiconductors with no atom heavier than tellurium, r²SCAN's split-off energies were typically 5% under the measured ones (in Carrier and Wei, arXiv:cond-mat/0403409), while its gaps are usually too narrow, and its spin splittings have had only one test against measurement (Sakano et al., arXiv:1205.3005)."}, "notes": ["The bands, and so the gap, were made self-consistent with spin–orbit coupling, with no atom moved.", "The crystal has an inversion, which with time reversal keeps every level twofold, so no band's spins are split.", "Coordinates of k are in the reciprocal axes of the conventional cell.", "The remaining notes are on the crystal's structure and ground state.", "Without spin–orbit coupling, the gap in r²SCAN of a compound of Pb, Bi or Po can be far wider than the real one, as it is in PbTe and Bi₂Te₃.", "With spin–orbit coupling a gap in r²SCAN is usually too narrow, so it needn't be nearer the real one than the gap without."], "structure": {"cell": {"a": 4.493, "c": 21.924}, "sites": [["Li", "6c", 0, 0, 0.1327], ["Li", "6c", 0, 0, 0.2562], ["Li", "6c", 0, 0, 0.3855], ["Bi", "3a", 0, 0, 0], ["P", "3b", 0, 0, 0.5]], "relaxed_in": "r²SCAN", "starting_structure": "a calculated one from the Alexandria database"}, "values": {"r²SCAN_gap_without_the_coupling_eV": 0.95, "r²SCAN_gap_with_the_coupling_eV": 0.39, "valence_top_at": "Γ", "conduction_bottom_at": "zone-boundary point k = (0, 0.5, 1)", "valence_spin_splitting_meV": 0, "valence_spin_splitting_coefficient_α_eV_Å": 0, "conduction_spin_splitting_meV": 0, "conduction_spin_splitting_coefficient_α_eV_Å": 0}, "ground_state": {"method": "r²SCAN", "program": "dft", "energy_above_hull_meV_per_atom": 60, "magnetic_order": "none"}, "notes_on_the_results": {"notes": ["Without the coupling, neither edge is a threefold level that lies clear of the other bands, so no split-off energy is given."]}, "run_times": {"this_property": ["r²SCAN+SOC single point with band energies (8 atoms, 108 k-points, with a search for the band edges over many further k-points): 3 s on 16 vCPUs (AMD EPYC)."]}}